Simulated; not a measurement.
{"formula": "YTaO4", "space_group": "P2/c", "property": "surface energy and band edges", "of": {"face": "(0 1 0)", "termination": "2 O, with Y at 0.82 Å beneath it as cut"}, "method": {"name": "r²SCAN on a slab, with HSE06 for the band edges that are marked so", "program": "dft", "known_error": "In our tests on ten faces, ionisation energies were on average 0.4 eV off in HSE06 and 0.8 in r²SCAN, and up to 1.1 and 1.7 too low (MgO), and seven faces' affinities 0.3 and 0.4 eV off on average, and up to 0.9 and 1.2; the surface energy is untested."}, "notes": ["The cut breaks 14.8 Y–O (2.35 Å) bonds per nm², for the two new faces together.", "The slab is bare and stoichiometric. A learned potential (PET-OMat) chose its cut and starting positions, from which r²SCAN relaxed it, with its middle held. A reconstruction may have been missed.", "The values leave out spin–orbit coupling.", "The remaining notes are on the crystal's structure and ground state.", "In a wide-gap oxide of Ti, V, Nb, Ta, Mo or W, the gap in r²SCAN is typically 0 to 15% below the measured edge of absorption, by our tests."], "structure": {"cell": {"a": 5.115, "b": 5.459, "c": 5.305, "beta": 96.47}, "sites": [["Y", "2e", 0, 0.2339, 0.25], ["Ta", "2f", 0.5, 0.6947, 0.25], ["O", "4g", 0.2513, 0.0841, 0.5994], ["O", "4g", 0.2683, 0.4367, 0.9925]], "relaxed_in": "r²SCAN", "starting_structure": "a measured one from the Crystallography Open Database", "slab": {"atoms": 36, "thickness_A": 16.4, "surface_cell": {"a": 5.12, "b": 5.31, "gamma": 96.5}}}, "values": {"surface_energy_J_per_m2": 0.82, "ionisation_energy_eV": 7.88, "electron_affinity_eV": 3.3, "ionisation_energy_hse06_eV": 8.67, "electron_affinity_hse06_eV": 2.96, "gap_at_face_eV": 4.59, "tensile_surface_stress_averaged_over_directions_N_per_m": 1.4, "outer_atoms_move_out_from_slab_middle_A": {"O": -0.01}}, "ground_state": {"method": "r²SCAN", "program": "dft", "energy_above_hull_meV_per_atom": 0, "magnetic_order": "none"}, "run_times": {"this_property": ["The learned potential PET-OMat, screening and relaxations of candidate slabs, 3 runs (at most 128 atoms): from 61 s (1 face) to 5.1 min (12 faces) on 16 vCPUs, summing to 7.6 min.", "r²SCAN relaxation in a fixed cell, 6 runs (cell with vacuum): from 24 s (24 atoms, 16 k-points, 6 steps) to 4.8 min (72 atoms, 9 k-points, 6 steps) on 16 vCPUs (AMD EPYC), summing to 13 min.", "r²SCAN single point, 8 runs: from 4 s (12 atoms, 84 k-points) to 31 s (48 atoms, 4 k-points, cell with vacuum) on 4 vCPUs (AMD EPYC), summing to 1.9 min.", "r²SCAN single point, 4 runs (cell with vacuum): from 9 s (36 atoms, 12 k-points) to 43 s (60 atoms, 12 k-points) on 16 vCPUs, summing to 1.9 min.", "r²SCAN single point with band energies, 3 runs (cell with vacuum): from 61 s (36 atoms, 16 k-points, bands at 38 k-points) to 2.9 min (72 atoms, 9 k-points, bands at 20 k-points) on 16 vCPUs (AMD EPYC), summing to 6.1 min.", "r²SCAN single point with band energies, 2 runs (12 atoms, bands at 1 k-point): 4 s (40 k-points) and 4 s (54 k-points) on 4 vCPUs (AMD EPYC).", "HSE06 single point with band energies (12 atoms, 40 k-points, bands at 4 k-points): 35 s on 16 vCPUs (Intel Xeon).", "HSE06 single point, 3 runs (cell with vacuum): from 2.4 min (24 atoms, 9 k-points) to 6.3 min (48 atoms, 4 k-points) on 16 vCPUs, summing to 14 min.", "Together these used 12 vCPU-hours.", "These runs were for 3 cuts of its faces together."]}}